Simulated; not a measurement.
{"formula": "Ru3Sn7", "space_group": "Im-3m", "property": "relaxed structure and ground state", "method": {"name": "PBE", "program": "dft", "in_general": "The crystal is relaxed with density functional theory in a plane-wave PAW code, using PBE, a GGA functional, with spin. DFT starts from a learned potential's guess (PET-MAD or PET-OMat) where that lies near the starting structure, and from the starting structure too where the guess goes far. A few collinear magnetic orders are tried wherever a moment survives, and the relaxation keeps the starting symmetry unless such an order lowers it. All this is at 0 K, for perfectly ordered crystals, without zero-point energy, spin–orbit coupling, a Hubbard U or long-range dispersion forces."}, "structure": {"cell": {"a": 9.473}, "sites": [["Ru", "12e", 0.3453, 0, 0], ["Sn", "12d", 0.25, 0, 0.5], ["Sn", "16f", 0.1608, 0.1608, 0.1608]], "relaxed_in": "PBE", "starting_structure": "a measured one from the Crystallography Open Database", "before_relaxation": {"space_group": "Im-3m", "cell": {"a": 9.353}, "sites": [["Ru", "12e", 0.3451, 0, 0], ["Sn", "12d", 0.25, 0, 0.5], ["Sn", "16f", 0.1611, 0.1611, 0.1611]]}}, "values": {"volume_Å3_per_atom": 21.25, "density_g_per_cm3": 8.86, "formation_energy_eV_per_atom": -0.182, "band_gap_eV": 0.0, "magnetic_order": "none"}, "measured": ["Measured at an unlisted temperature: a = 9.353 Å (Eriksson and Lanner, Acta Crystallographica E, 2001; COD 2200583). The relaxed volume is 3.9% larger. In the measured cell, the relaxed fractional coordinates put every atom within 0.01 Å of its measured place."], "notes_on_the_results": {"notes": ["Relaxed Ru₃Sn₇: space group Im-3m, 20 atoms in the primitive cell, 21.25 Å³ per atom, 8.86 g/cm³", "Neighbours: Ru has 8 Sn (4 at 2.77 and 4 at 2.79 Å) and 1 Ru at 2.93 Å. Sn1 has 4 Ru at 2.79 Å and 4 Sn at 3.35 Å. Sn2 has 3 Ru at 2.77 Å and 4 Sn (1 at 2.93 and 3 at 3.05 Å).", "Formation energy: −0.182 eV per atom, from hcp Ru (space group P6_3/mmc) and grey Sn (space group Fd-3m).", "Magnetism: no moments. No lower state came from starting with parallel spins.", "Band gap (PBE): none, so it is a metal. The density of states at the Fermi level, averaged over about 0.1 eV, is 0.45 per eV per atom."]}, "run_times": {"this_calculation": ["PBE single point, 5 runs (20 atoms): from 12 s (5×5×5 k-mesh, light settings) to 22 s (5×5×5 k-mesh, spin-polarised, light settings) on 4 vCPUs (Intel Xeon), summing to 92 s.", "PBE relaxation (20 atoms, 4×4×4 k-mesh, 5 steps): 22 s on 4 vCPUs (Intel Xeon).", "PBE relaxation (20 atoms, 5×5×5 k-mesh, 4 steps): 16 s on 16 vCPUs (Intel Xeon).", "PBE single point with band energies (20 atoms, 5×5×5 k-mesh, bands at 29 k-points): 30 s on 4 vCPUs (Intel Xeon).", "Together these used 14 vCPU-minutes."]}}